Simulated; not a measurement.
{"formula": "CaFe2In3", "space_group": "Cmcm", "property": "orbital make-up of the electronic states", "method": {"name": "r²SCAN, with Löwdin's projections of the states", "program": "our DFT code", "known_error": "In our tests on 61 crystals, our DFT code and VASP agreed within 0.05 eV on a centre and 1 point on a share nine times in ten, but another choice of orbitals often changes a share by 10 to 60% of itself, and typically moves a centre by 0.1 eV, or by 0.3 for an early metal's d and 0.7 for a metal's p."}, "notes": ["Our DFT code projects the states on free atoms' orbitals, made orthogonal by Löwdin's method, and our own script averages over energy, so counts and shares are approximate.", "A shell's centre is the mean energy of the middle 80% of its filled states, over all its element's atoms, and its marks are the means around their 10% and 90% points. Its count includes its share of the bonds, so a formally empty shell has one too.", "Energies are from the Fermi level, and states are counted down to −12 eV, or −17 for In 5s and In 5p. A shell may have gaps between its marks, so its centre is a mean and needn't be a level. Weight in a distant band can pull a mark far out, and the centre too.", "Densities of states are of both spins, and are converged to about 5%, except beside narrow peaks and in dips. Those at the Fermi level are averaged over about 0.1 eV, so beside a steep edge they take in its tail.", "The rest of the states lies in shells that aren't named, such as most elements' outer s, or in no orbital, as between the atoms. Most metals' empty p shells aren't projected on, so their neighbours' counts and shares take in part of that weight.", "The empty d shell of Ca is projected on for the shares, and not for the counts.", "The d shell of Ca is wide enough to take in part of the neighbours' states, so its weight at the Fermi level can be too high.", "These states are calculated without spin–orbit coupling, which would split In 5p.", "The remaining notes are on the crystal's structure and ground state.", "r²SCAN puts the magnetic metals Cr, Fe and Co too low in energy beside many of their compounds, so one that has been made can seem unstable, most of all where that element is among its competing phases.", "r²SCAN can give a metal moments that are too large, or that the real one lacks, and can choose the wrong order."], "structure": {"cell": {"a": 10.445, "b": 9.142, "c": 5.466}, "sites": [["Ca", "4c", 0, 0.1389, 0.25], ["Fe", "8e", 0.2727, 0, 0], ["In", "4c", 0, 0.5344, 0.25], ["In", "8g", 0.1909, 0.7679, 0.25]], "relaxed_in": "r²SCAN", "starting_structure": "a guess, made by putting other elements into a known structure and scaling its cell"}, "values": {"filled_shells": {"Fe 3d": {"electrons_per_atom": 6.7, "centre_eV": -2.56, "lower_mark_eV": -4.0, "upper_mark_eV": -0.6}, "In 5s": {"electrons_per_atom": 1.2, "centre_eV": -6.02, "lower_mark_eV": -8.8, "upper_mark_eV": -2.1}, "In 5p": {"electrons_per_atom": 2.6, "centre_eV": -2.97, "lower_mark_eV": -6.9, "upper_mark_eV": -0.7}}, "states_at_the_fermi_level_per_eV_per_atom": 0.42, "mean_states_per_eV_per_atom_in_ranges_from_the_fermi_level": {"−1.5 to 0 eV": 0.74, "−0.3 to 0 eV": 0.43, "0 to 0.3 eV": 0.5, "0 to 1.5 eV": 0.56}, "shares_at_the_fermi_level_percent": {"Fe 3d": 54, "In 5p": 26, "Ca 3d": 9, "In 5s": 3, "the rest": 8}, "states_at_the_fermi_level_per_eV_per_atom_of_its_element": {"Ca 3d": 0.21, "Fe 3d": 0.67, "In 5s": 0.027, "In 5p": 0.22}}, "ground_state": {"method": "r²SCAN", "program": "our DFT code", "energy_above_hull_meV_per_atom": 264, "magnetic_order": "antiferromagnetic"}, "notes_on_the_results": {"notes": ["Within 1.5 eV of the Fermi level the density of states, per eV and atom and averaged over about 0.1 eV, is highest (1.09) at −1.00 eV. It stays above half of that from −1.53 to −0.28 eV, which reaches beyond those 1.5 eV. Within 1.5 eV of the Fermi level it is lowest (0.41) at −0.05 eV."]}, "run_times": {"this_property": ["Our DFT code, r²SCAN single point with density of states, 2 runs (24 atoms, 112 k-points, 672-point k-mesh for the density of states, spin-polarised): 2.7 to 2.9 min each on 16 vCPUs (AMD EPYC).", "Of these, the runs added for the analysis of the shells (methods run: r²SCAN) used 47 vCPU-minutes.", "Of these, the runs added for the analysis of the Fermi level (methods run: r²SCAN) used 43 vCPU-minutes.", "A calculation may also rest on runs that weren't added for it."]}}